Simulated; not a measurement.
{"formula": "Ga2Te2S", "space_group": "Imm2", "property": "spin–orbit splittings at the band edges", "method": {"name": "r²SCAN with spin–orbit coupling", "program": "dft", "known_error": "In our tests on 11 semiconductors with no atom heavier than tellurium, r²SCAN's split-off energies were typically 5% under the measured ones (in Carrier and Wei, arXiv:cond-mat/0403409), while its gaps are usually too narrow, and its spin splittings have had only one test against measurement (Sakano et al., arXiv:1205.3005)."}, "notes": ["The bands, and so the gap, were made self-consistent with spin–orbit coupling, with no atom moved.", "Coordinates of k are in the reciprocal axes of the conventional cell.", "The remaining notes are on the crystal's structure and ground state.", "The gap in r²SCAN+rVV10 is typically 20 to 30% too narrow, by our tests.", "With spin–orbit coupling a gap in r²SCAN+rVV10 is usually too narrow, so it needn't be nearer the real one than the gap without."], "values": {"r²SCAN_gap_without_the_coupling_eV": 1.75, "r²SCAN_gap_with_the_coupling_eV": 1.59, "valence_top_at": "near k = (0.01, 0, 0.01)", "conduction_bottom_at": "near k = (0.01, 1, 0.28)", "valence_split_off_energy_eV": 0.56, "valence_spin_splitting_meV": 7, "valence_spin_splitting_coefficient_α_eV_Å": 0.35, "conduction_spin_splitting_meV": 18}, "structure": {"cell": {"a": 4.109, "b": 11.98, "c": 5.752}, "sites": [["Ga", "4d", 0, 0.1501, 0], ["Te", "4d", 0, 0.3463, 0.2066], ["S", "2a", 0, 0, 0.2287]], "relaxed_in": "r²SCAN+rVV10", "starting_structure": "a calculated one, made by putting other elements into a structure from the Materials Project or the Crystallography Open Database and relaxing it with the learned potential PET-OMat"}, "ground_state": {"method": "r²SCAN+rVV10", "program": "dft", "energy_above_hull_meV_per_atom": 35, "magnetic_order": "none"}, "notes_on_the_results": {"notes": ["Without the coupling, the valence edge at Γ has three levels within 249 meV. With it, the second pair of levels there lies 142 meV lower than the first, and the third 663 meV lower. That fits one threefold level which the crystal field has split, with a split-off energy of 563 meV, though the levels' orbitals weren't examined.", "Without the coupling, the conduction edge isn't a threefold level that lies clear of the other bands, so it gets no split-off energy.", "Spins at the valence edge: the band's two branches lie 7.1 meV apart. The edge lies 0.013 Å⁻¹ from Γ, where time reversal makes them meet, and 1.5 meV higher than the band there. Near Γ they part by 2αk, with a linear coefficient α of 0.35 eV Å along [1 0 0], 0.17 along [0 1 0], and next to nothing at right angles to both. The spins circle round the point at right angles to k, in Rashba's pattern. Their component along any one axis makes up at most 83% of their squared length, with each direction of k weighted by its splitting squared. Rashba's pattern makes up 87% of the spins' squared length, with the same weights.", "Spins at the conduction edge: the band's two branches lie 18 meV apart. The edge is a valley away from the k-points at which time reversal makes them meet, so it has no linear coefficient. Of such points the band comes nearest to the edge at the zone-boundary point k = (0, 1, 0), 112 meV higher, near which its branches part by 2αk, with α of 0.49 eV Å along [0 1 0], 0.35 along [1 0 0], and next to nothing at right angles to both."]}, "run_times": {"this_property": ["r²SCAN single point, 2 runs (5 atoms): 4 s (64 k-points) and 9 s (320 k-points) on 4 vCPUs (AMD EPYC).", "r²SCAN single point with band energies, 3 runs (5 atoms, 64 k-points): from 5 s (bands at 8 k-points) to 10 s (bands at 92 k-points) on 4 vCPUs (AMD EPYC), summing to 21 s.", "r²SCAN+SOC single point with band energies (5 atoms, 64 k-points, with a search for the band edges over many further k-points): 17 s on 16 vCPUs (AMD EPYC).", "Together these used 6.8 vCPU-minutes."]}}